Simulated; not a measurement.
{"formula": "Ca8Pt2Au3", "space_group": "Cmmm", "property": "orbital make-up of the electronic states", "method": {"name": "r²SCAN, with Löwdin's projections of the states", "program": "our DFT code", "known_error": "In our tests on 61 crystals, our DFT code and VASP agreed within 0.05 eV on a centre and 1 point on a share nine times in ten, but another choice of orbitals often changes a share by 10 to 60% of itself, and typically moves a centre by 0.1 eV, or by 0.3 for an early metal's d and 0.7 for a metal's p."}, "notes": ["Our DFT code projects the states on free atoms' orbitals, made orthogonal by Löwdin's method, and our own script averages over energy, so counts and shares are approximate.", "A shell's centre is the mean energy of the middle 80% of its filled states, over all its element's atoms, and its marks are the means around their 10% and 90% points. Its count includes its share of the bonds, so a formally empty shell has one too.", "Energies are from the Fermi level, and states are counted down to −12 eV. A shell may have gaps between its marks, so its centre is a mean and needn't be a level. Weight in a distant band can pull a mark far out, and the centre too.", "Densities of states are of both spins, and are converged to about 5%, except beside narrow peaks and in dips. Those at the Fermi level are averaged over about 0.1 eV, so beside a steep edge they take in its tail.", "The empty d shell of Ca is projected on for the shares, and not for the counts.", "The d shell of Ca is wide enough to take in part of the neighbours' states, so its weight at the Fermi level can be too high.", "These states are calculated without spin–orbit coupling, which would split Au 5d and Pt 5d."], "caution": "Some of these results are doubtful; see the notes after them.", "values": {"filled_shells": {"Pt 5d": {"electrons_per_atom": 9.6, "centre_eV": -3.11, "lower_mark_eV": -3.3, "upper_mark_eV": -2.8}, "Au 5d": {"electrons_per_atom": 9.8, "centre_eV": -4.97, "lower_mark_eV": -5.3, "upper_mark_eV": -4.4}}, "states_at_the_fermi_level_per_eV_per_atom": 0.54, "mean_states_per_eV_per_atom_in_ranges_from_the_fermi_level": {"−1.5 to 0 eV": 0.41, "−0.3 to 0 eV": 0.42, "0 to 0.3 eV": 0.57, "0 to 1.5 eV": 0.74}, "shares_at_the_fermi_level_percent": {"Ca 3d": 55, "Pt 5d": 2, "Au 5d": 1, "the rest": 42}, "states_at_the_fermi_level_per_eV_per_atom_of_its_element": {"Ca 3d": 0.48, "Pt 5d": 0.067, "Au 5d": 0.028}}, "structure": {"cell": {"a": 10.025, "b": 14.11, "c": 5.004}, "sites": [["Ca", "4i", 0, 0.1287, 0], ["Ca", "4i", 0, 0.3722, 0], ["Ca", "8q", 0.2488, 0.128, 0.5], ["Pt", "4j", 0, 0.2504, 0.5], ["Au", "2c", 0.5, 0, 0.5], ["Au", "4g", 0.2478, 0, 0]], "relaxed_in": "r²SCAN", "starting_structure": "a calculated one from the Alexandria database"}, "ground_state": {"method": "r²SCAN", "program": "our DFT code", "energy_above_hull_meV_per_atom": 56, "magnetic_order": "none"}, "notes_on_the_results": {"notes": ["Within 1.5 eV of the Fermi level the density of states, per eV and atom and averaged over about 0.1 eV, is highest (1.00) at +0.55 eV. It stays above half of that from −0.03 to +1.43 eV. Within 1.5 eV of the Fermi level it is lowest (0.28) at −0.65 eV.", "The rest of the states lies in shells that aren't named, such as most elements' outer s, or in no orbital, as between the atoms. At the Fermi level it is so large that the named shells are a poor description. Most metals' empty p shells aren't projected on, so their neighbours' counts and shares take in part of that weight."]}, "run_times": {"this_property": ["Our DFT code, r²SCAN single point with density of states, 2 runs (13 atoms, 175 k-points, 832-point k-mesh for the density of states): 33 to 35 s each on 16 vCPUs (AMD EPYC).", "Of these, the runs added for the analysis of the shells (methods run: r²SCAN) used 8.8 vCPU-minutes.", "Of these, the runs added for the analysis of the Fermi level (methods run: r²SCAN) used 9.3 vCPU-minutes.", "A calculation may also rest on runs that weren't added for it."]}}